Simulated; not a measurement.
{"formula": "La5Te5S2", "space_group": "C2/m", "property": "Bader charges", "method": {"name": "r²SCAN+rVV10, with Bader's analysis of the density", "program": "our DFT code", "known_error": "In our tests on over 100 crystals, our DFT code's and VASP's mean charges of an element differed by 0.01 e in the median, and by about 0.3 e at most, in perchlorates, where our DFT code's match a calculation with all the electrons."}, "notes": ["Sites are numbered by element in the order of the structure's list, and are given only where an element's atoms differ by 0.05 e or more.", "A Bader charge is not an oxidation state: in a salt it's usually smaller, and in an alloy it also counts how the atoms share the space.", "Our own script averages the atoms' charges, and gives any maximum of the density on a bond between two like atoms of a non-metal or metalloid to those atoms.", "Electrons between the atoms, as in an electride, count as an atom's unless the density has a maximum there.", "The values leave out spin–orbit coupling."], "structure": {"cell": {"a": 14.693, "b": 4.399, "c": 12.879, "beta": 106.78}, "sites": [["La", "2a", 0, 0, 0], ["La", "4i", 0.1066, 0, 0.4009], ["La", "4i", 0.3248, 0, 0.2005], ["Te", "2d", 0, 0.5, 0.5], ["Te", "4i", 0.2513, 0, 0.6469], ["Te", "4i", 0.3351, 0, 0.945], ["S", "4i", 0.0426, 0, 0.7941]], "relaxed_in": "r²SCAN+rVV10", "starting_structure": "a calculated one from the Alexandria database"}, "values": {"mean_charges_e": {"La": 1.75, "Te": -1.22, "S": -1.32}, "charges_of_unlike_sites_e": {"La1": 1.76, "La2": 1.7, "La3": 1.79, "Te1": -1.26, "Te2": -1.23, "Te3": -1.18}, "mean_basin_volumes_Å3": {"La": 23.4, "Te": 43.1, "S": 33.1}}, "ground_state": {"method": "r²SCAN+rVV10", "program": "our DFT code", "energy_above_hull_meV_per_atom": 41, "magnetic_order": "none"}, "run_times": {"this_property": ["Our DFT code, r²SCAN+rVV10 single point with Bader charges (12 atoms, 225 k-points): 26 s on 16 vCPUs (AMD EPYC)."]}}